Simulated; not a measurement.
{"formula": "Ag3Ru(NH3)6(CN)6·2H2O", "space_group": "P-1", "property": "magnetic ground state among collinear orders", "method": {"name": "r²SCAN+rVV10", "program": "dft", "known_error": "On insulators without a U in our tests, it told rightly whether a magnet has a net moment or is an antiferromagnet in 124 of 135, missed measured ordered moments by 0.4 μB on average, and gave an order to 9 of 22 that really have none. Its competing phases and elements may have used any of our builds. Put on one zero, their energies agreed within 0.13 meV per atom in nine of ten, but about one magnetic run in fifty ended in another state."}, "notes": ["The moments are spins alone, and a site's is that within a sphere whose radius is about 0.4 of its atom's shortest bond.", "Without a U, the gap in r²SCAN+rVV10 of a compound with moments on an open d shell can be several times too narrow."], "caution": "Some of these results are doubtful; see the notes after them.", "structure": {"cell": {"a": 6.967, "b": 7.892, "c": 8.874, "alpha": 88.73, "beta": 89.77, "gamma": 74.03}, "sites": [["Ag", "1a", 0, 0, 0], ["Ag", "2i", 0.439, 0.7999, 0.9683], ["Ru", "1g", 0, 0.5, 0.5], ["C", "2i", 0.0908, 0.2119, 0.0647], ["C", "2i", 0.3829, 0.9396, 0.7681], ["C", "2i", 0.4678, 0.6614, 0.1688], ["O", "2i", 0.1781, 0.9691, 0.3755], ["N", "2i", 0.0226, 0.3595, 0.7081], ["N", "2i", 0.1526, 0.3258, 0.1057], ["N", "2i", 0.1397, 0.6798, 0.5917], ["N", "2i", 0.2819, 0.3427, 0.4354], ["N", "2i", 0.3501, 0.0155, 0.653], ["N", "2i", 0.4883, 0.5852, 0.284], ["H", "2i", 0.051, 0.5588, 0.2091], ["H", "2i", 0.0463, 0.7719, 0.6572], ["H", "2i", 0.0357, 0.7455, 0.2957], ["H", "2i", 0.1665, 0.3107, 0.7438], ["H", "2i", 0.1866, 0.7513, 0.509], ["H", "2i", 0.2688, 0.2884, 0.3336], ["H", "2i", 0.237, 0.995, 0.4695], ["H", "2i", 0.2611, 0.616, 0.6554], ["H", "2i", 0.2906, 0.9367, 0.3077], ["H", "2i", 0.3431, 0.2418, 0.5095], ["H", "2i", 0.3801, 0.416, 0.4167]], "relaxed_in": "r²SCAN+rVV10", "starting_structure": "a calculated one from the Materials Cloud three-dimensional crystals database, as copied in the data set Massive Atomic Diversity"}, "values": {"magnetic_order": "ferromagnetic", "kind_of_order_is_decided_in_this_method": false, "net_moment_μB_per_formula_unit": 1.0, "magnetisation_T": 0.025, "site_moments_μB": {"Ru": 0.71}}, "ground_state": {"method": "r²SCAN+rVV10", "program": "dft", "energy_above_hull_meV_per_atom": 163}, "notes_on_the_results": {"notes": ["The lowest orders that were compared lie within 1 meV per magnetic atom of each other, so in this method the crystal would order only below about 10 K, if at all, unless other pairs of spins couple more strongly.", "The crystal's relaxation moved far from the starting structure.", "The magnetic order is undecided, since the lowest states are too close to rank with confidence. One of them has opposed spins and no net moment, and the values are for another.", "This is the lowest state found from nine collinear starts. With the full k-points, and relaxed only where that promised a gain, the best other state, in which the share of Ru–Ru pairs that are opposed is all at 6.97 Å, all at 7.89 Å and all at 8.87 Å, lies within 0.1 meV per Ru of it.", "Holding a net 3 μB per Ru in place of 1 costs 2.9 eV with no atom moved, so that wasn't relaxed. Holding a net 5 μB per Ru in place of 1 costs 5.3 eV with no atom moved, so that wasn't relaxed.", "The ground state leaves out spin–orbit coupling, which is strong on Ru, and can change or remove the moments, and with them the order and any gap."]}}